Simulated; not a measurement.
{"formula": "NiPt", "space_group": "P4/mmm", "property": "dilute substitutional solute", "of": {"solute": "Ge"}, "method": {"name": "r²SCAN supercell, relaxed in a fixed cell and corrected for its strain", "program": "dft", "known_error": "In pure non-magnetic metals, plain r²SCAN missed 22 measured heats of solution by 0.13 eV on average and up to 0.5, 32 changes of volume by 0.6 Å³ and up to 3.8, with transition metals' the worst, and 18 bindings with a vacancy by 0.07 eV and up to 0.2, and all three heats at saturation were 0.3 to 0.7 eV too high; no compound was checked; no magnet was checked in this functional."}, "notes": ["One atom of Ge took the place of one of Ni or Pt in a ferromagnetic supercell of 64 atoms that repeats every 10.5 Å, and the atoms were relaxed in the fixed cell. Each of two unlike sites was calculated.", "No site between the atoms was calculated. Each relaxation kept its starting symmetry, so a lower form with less would have been missed. Zero-point motion and the entropy of vibrations are left out.", "The values leave out spin–orbit coupling.", "The remaining notes are on the crystal's structure and ground state.", "r²SCAN can give a metal moments that are too large, or that the real one lacks, and can choose the wrong order."], "caution": "The crystal's structure or ground state is in some doubt; see the notes after the results.", "values": {"replaces": "Ni", "heat_of_solution_from_its_element_eV": -0.71, "chemical_potential_of_the_replaced_atom_for_that_heat_from_its_element_eV": -0.16, "heat_of_solution_at_saturation_eV": 0.25, "change_of_volume_Å3_per_solute_atom": 4.0}, "structure": {"cell": {"a": 2.71, "c": 3.572}, "sites": [["Ni", "1a", 0, 0, 0], ["Pt", "1d", 0.5, 0.5, 0.5]], "relaxed_in": "r²SCAN", "starting_structure": "a calculated one from the Materials Project"}, "ground_state": {"method": "r²SCAN", "program": "dft", "energy_above_hull_meV_per_atom": 0, "magnetic_order": "ferromagnetic"}, "notes_on_the_results": {"notes": ["Its heat of solution on Ni is −0.71 eV, counted from Ge (space group Fd-3m), so dissolving it gives off heat. That is for the growth of the host that favours the solute most, with a chemical potential, counted from the element at 0 K, of −0.16 eV for Ni, in equilibrium with solid Ni₃Pt₅ from Alexandria. It would be −0.49 eV on Pt, in the growth that favours each. So those differences aren't site preferences. In a growth in which the host is poorest in Ni, the Ge prefers the site of Ni to that of Pt by 0.33 eV. In a growth in which the host is poorest in Pt, the Ge prefers the site of Ni to that of Pt by 0.11 eV. At saturation the heat on Ni is 0.25 eV, with chemical potentials, counted from the elements at 0 K, of −0.85 eV for Ge and −0.05 eV for Ni, in equilibrium with solid Pt₂Ge (structure by analogy) and solid Ni₃Pt from the Materials Project. That heat depends on how stable solid Pt₂Ge really is, for which only a predicted structure was used. The higher that is, the less dissolves.", "Relaxing moves the nearest atoms: 8 Pt by 0.02 Å outwards on average; 4 Ni by 0.04 Å outwards on average. By the cell's stress and the host's bulk modulus, each atom of Ge would swell the crystal by 4.0 Å³, or 30% of a mean atom's volume. The Ge has next to no moment. It changes the crystal's net moment by −1.51 μB.", "The remaining notes are on the crystal's structure and ground state.", "Learned potentials relaxed some other structures of this formula and put them higher, and DFT didn't calculate them, so one may still be lower."]}, "run_times": {"this_property": ["Choice of a supercell: 3 s on 16 vCPUs (Intel Xeon).", "r²SCAN single point, 3 runs (2 atoms, 6,144 k-points, spin-polarised): 10 to 19 s each on 4 vCPUs (AMD EPYC), summing to 46 s.", "r²SCAN single point, 3 runs (64 atoms, 192 k-points, spin-polarised): 5.3 to 6.0 min each on 16 vCPUs (AMD EPYC), summing to 17 min.", "r²SCAN relaxation in a fixed cell, 4 runs (64 atoms, 3×3×3 k-mesh, spin-polarised): from 97 s (4 steps) to 3.2 min (7 steps) on 16 vCPUs (AMD EPYC), summing to 8.9 min.", "Together these used 7.1 vCPU-hours.", "Its runs, timed or not, include those on the perfect crystal, but not any shared ones behind its elements' energies and its competing phases."]}}